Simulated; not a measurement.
{"formula": "CaSi2B2O8", "space_group": "P-1", "property": "effective masses", "method": {"name": "r²SCAN without spin–orbit coupling or phonons, as the bare bands' conductivity masses, averaged over each edge's carriers at 300 K", "program": "The DFT code and BoltzTraP2 26.3.1", "known_error": "In our tests against HSE06 with spin–orbit coupling, r²SCAN's mean masses were 8% off for the electrons of 12 semiconductors and 13% off for the holes of nine, which were mostly too light."}, "notes": ["A carrier's mass is the harmonic mean over directions.", "The distance to the next band is the least at one k-point, among the states within 0.1 eV of the edge.", "Values are capped at 50 mₑ. A heavier mass is only rough, and the interpolation's noise can make it far too light.", "Coordinates of k are in the reciprocal axes of the conventional cell.", "The remaining notes are on the crystal's structure and ground state.", "The gap in r²SCAN is typically 20 to 30% too narrow, by our tests."], "values": {"electron_mass_mₑ": 0.97, "electron_masses_by_direction_mₑ": {"at 12° from [11−1]": 0.71, "at 25° from [111]": 1.1, "at 19° from [1−10]": 1.3}, "electron_density_of_states_mass_mₑ": 0.98, "effective_density_of_conduction_states_at_300_K_per_cm3": 2.4e+19, "conduction_bottom_at": "zone-boundary point k = (0.5, 0, −0.5)", "distance_to_the_next_conduction_band_eV": 0.95, "hole_mass_mₑ": 2.7, "hole_masses_by_direction_mₑ": {"at 5° from [110]": 1.3, "at 5° from [1−10]": 3.1, "at 2° from the normal to the ab plane": "over 50"}, "hole_density_of_states_mass_mₑ": 4.6, "effective_density_of_valence_states_at_300_K_per_cm3": 2.5e+20, "valence_top_at": "zone-boundary point k = (0.5, −0.5, 0)", "distance_to_the_next_valence_band_eV": 0.28}, "structure": {"cell": {"a": 5.65, "b": 5.676, "c": 7.011, "alpha": 104.13, "beta": 90.91, "gamma": 95.82}, "sites": [["Ca", "2i", 0.0822, 0.3171, 0.2211], ["Si", "2i", 0.3152, 0.8254, 0.5109], ["Si", "2i", 0.4344, 0.9054, 0.1564], ["B", "2i", 0.0576, 0.2036, 0.7691], ["B", "2i", 0.3829, 0.5268, 0.7759], ["O", "2i", 0.0406, 0.7621, 0.4113], ["O", "2i", 0.1295, 0.8798, 0.109], ["O", "2i", 0.1906, 0.4353, 0.8792], ["O", "2i", 0.2422, 0.0202, 0.7376], ["O", "2i", 0.3014, 0.5797, 0.6021], ["O", "2i", 0.3873, 0.074, 0.3947], ["O", "2i", 0.4276, 0.6434, 0.2571], ["O", "2i", 0.4897, 0.2103, 0.0829]], "relaxed_in": "r²SCAN", "starting_structure": "a calculated one from the Materials Cloud three-dimensional crystals database, as copied in the data set Massive Atomic Diversity"}, "ground_state": {"method": "r²SCAN", "program": "dft", "energy_above_hull_meV_per_atom": 159, "magnetic_order": "none"}, "notes_on_the_results": {"notes": ["Holes, whose edge lies at the zone-boundary point k = (0.5, −0.5, 0): 1.28 mₑ at 5° from [110], 3.06 at 5° from [1−10] and 110 at 2° from the normal to the ab plane, with a harmonic mean of 2.69. Their density-of-states mass, with all bands and valleys, is 4.64 mₑ. At the edge's own wavevector, the next band lies 0.39 eV lower. Among the states within 0.1 eV of the edge, that vertical distance falls to about 0.28 eV.", "The remaining notes are on the crystal's structure and ground state.", "The crystal lies 159 meV per atom above another structure of this formula, a measured one (COD 9011472) in space group Pnma."]}, "run_times": {"this_property": ["r²SCAN single point with band energies, 5 runs (26 atoms, 48 k-points): from 12 s (bands at 298 k-points) to 17 s (bands at 320 k-points) on 16 vCPUs (AMD EPYC), summing to 70 s.", "BoltzTraP2, band interpolation and Boltzmann transport (26 atoms, 5 bands, 653 irreducible k-points): 17 s on 4 vCPUs (AMD EPYC).", "Together these used 20 vCPU-minutes."]}}